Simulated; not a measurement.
{"formula": "Zn2SiF8", "space_group": "C2/m", "property": "lattice thermal conductivity", "of": {"temperature_K": 300}, "method": {"name": "the phonons' Boltzmann equation with three-phonon, four-phonon and isotope scattering, and wave-like tunnelling between branches, on forces from r²SCAN", "program": "The DFT code, phono3py 4.13 and FourPhonon 1.3, with our own scripts for the force constants", "known_error": "In our test of r²SCAN near 300 K on 7 crystals with such strongly damped phonons, it was typically a factor of 1.4 from the measured value, and mostly too low."}, "notes": ["The crystal is taken as perfectly ordered, and any mixing of its elements on one kind of site, as in a solid solution, would usually lower the conductivity, and greatly if their masses differ widely.", "The conductivity is a mean over directions, for the perfect lattice as it is at 0 K, whether or not that survives to this temperature.", "The force constants were fitted to the forces in 128 randomly displaced supercells, with Born charges found by perturbation theory with r²SCAN.", "The strongest bonds set the cubic forces' share, which says little of a loosely held atom.", "The carriers' medians are weighted by the heat that each mode carries, and that of the free path needn't be the product of the other two. These medians follow whichever modes still carry the heat, so more scattering can raise them.", "Branches are counted from the lowest at each wavevector.", "The phonons' mesh has 770 wavevectors, and a listed mode's share of the heat is that of all its equivalent wavevectors together. The modes nearest Γ also stand for the longer waves that the mesh misses, so their shares, and those of the lowest frequencies, depend on the mesh. The four-phonon rates are sampled at random, so the lifetime and share of a mode that is scattered mostly that way can be far off.", "Tunnelling between branches is in the conductivity, and is left out of the shares of the heat and of the medians.", "An element's sites are numbered in the order in which the structure lists them.", "Wavevectors q are in the reciprocal axes of the conventional cell.", "The remaining notes are on the crystal's structure and ground state.", "The gap of a halide in r²SCAN is typically 25 to 35% too narrow, by our tests."], "caution": "Some of these results are doubtful; see the notes after them.", "structure": {"cell": {"a": 8.72, "b": 6.461, "c": 4.208, "beta": 90.17}, "sites": [["Zn", "4i", 0.3746, 0, 0.7529], ["Si", "2a", 0, 0, 0], ["F", "4i", 0.15, 0, 0.7436], ["F", "4i", 0.3957, 0, 0.2603], ["F", "8j", 0.0919, 0.1847, 0.2121]], "relaxed_in": "r²SCAN", "starting_structure": "a calculated one from the Alexandria database"}, "values": {"conductivity_W_per_m_K": 4.0, "conductivity_by_axis_W_per_m_K": {"a": 3.0, "b": 5.2, "c": 3.8}, "isotopically_pure_conductivity_W_per_m_K": 4.0, "conductivity_in_100_nm_grains_W_per_m_K": 3.1, "conductivity_by_axis_within_one_100_nm_grain_W_per_m_K": {"a": 2.2, "b": 4.0, "c": 3.0}, "frequency_below_which_heat_is_carried_in_100_nm_grains_cm-1": {"50%": 74, "90%": 218}, "percent_of_heat_by_the_lowest_three_branches_in_100_nm_grains": 66, "lattice_thermal_diffusivity_mm2_per_s": 1.3, "isochoric_heat_capacity_MJ_per_m3_K": 3.02, "heat_carriers": {"median_free_path_nm": 16, "median_speed_km_per_s": 2.5, "median_lifetime_ps": 4.3, "percent_of_heat_capacity_that_carries_half_the_heat": 0.97}, "frequency_below_which_heat_is_carried_cm-1": {"50%": 59, "90%": 180}, "percent_of_heat_by_frequency_cm-1": {"0 to 50": 36, "50 to 100": 38, "100 to 150": 13, "150 to 200": 5, "200 to 250": 2, "250 to 300": 1, "300 to 350": 1, "over 350": 4}, "percent_of_heat_by_branch": {"1": 27, "2": 28, "3": 19, "4": 4, "5": 4, "6": 2, "7 to 33": 15}, "modes_that_carry_the_most_heat": [{"branch": 2, "at": "q = (0, 0, 1/11)", "equivalent_wavevectors": 2, "frequency_cm-1": 17, "speed_km_per_s": 2.4, "lifetime_ps": 110, "percent_of_heat": 2.8}, {"branch": 2, "at": "q = (0, 1/7, 0)", "equivalent_wavevectors": 2, "frequency_cm-1": 18, "speed_km_per_s": 2.5, "lifetime_ps": 90, "percent_of_heat": 2.6}, {"branch": 3, "at": "q = (1/5, 0, 0)", "equivalent_wavevectors": 2, "frequency_cm-1": 46, "speed_km_per_s": 5.7, "lifetime_ps": 15, "percent_of_heat": 2.4}, {"branch": 1, "at": "q = (0, 1/7, 0)", "equivalent_wavevectors": 2, "frequency_cm-1": 15, "speed_km_per_s": 2.0, "lifetime_ps": 120, "percent_of_heat": 2.4}, {"branch": 1, "at": "q = (0, 1/7, 1/11)", "equivalent_wavevectors": 4, "frequency_cm-1": 22, "speed_km_per_s": 2.4, "lifetime_ps": 51, "percent_of_heat": 2.2}, {"branch": 3, "at": "q = (1/5, 1/7, 0)", "equivalent_wavevectors": 4, "frequency_cm-1": 56, "speed_km_per_s": 5.4, "lifetime_ps": 9.1, "percent_of_heat": 2.2}, {"branch": 1, "at": "q = (0, 0, 1/11)", "equivalent_wavevectors": 2, "frequency_cm-1": 15, "speed_km_per_s": 2.4, "lifetime_ps": 78, "percent_of_heat": 2.0}, {"branch": 2, "at": "q = (1/5, 0, 0)", "equivalent_wavevectors": 2, "frequency_cm-1": 15, "speed_km_per_s": 2.0, "lifetime_ps": 95, "percent_of_heat": 1.9}], "heat_capacity_weighted_anharmonic_linewidth_percent_of_frequency": 4.4, "cubic_forces_at_classical_thermal_displacements_percent_of_harmonic": 16, "four_phonon_percent_of_heat_carrying_phonons_scattering": 16, "tunnelling_percent_of_conductivity": 10}, "ground_state": {"method": "r²SCAN", "program": "dft", "energy_above_hull_meV_per_atom": 65, "magnetic_order": "none"}, "notes_on_the_results": {"notes": ["The conductivity would be 19% higher without four-phonon scattering, and unchanged in the relaxation-time approximation.", "Our own correction for the longest sound waves, which phono3py's mesh samples poorly, gives 12% of the conductivity.", "The grains' walls are taken to scatter every phonon. The conductivity in grains includes 0.41 W/(m K) of tunnelling, which was calculated again with the walls' scattering added to the modes' widths. The values by axis within one grain include tunnelling.", "Tunnelling isn't calculated again for the mean values without four-phonon scattering and with one isotope of each element, but is held at 0.41 W/(m K).", "By the fitted force constants, the lowest optical mode at Γ is 79 cm⁻¹, moving the atoms mostly along c, with 50% of its kinetic energy on Zn and 41% on F (28% on F3 and 13% on F1); and the lowest mode of the waves that double the cell, at the zone-boundary point q = (1, 0, 0), is 46 cm⁻¹, moving the atoms mostly along c, with 54% of its kinetic energy on Zn and 38% on F (22% on F3). A mode can be low because its atoms are heavy, so these shares needn't show which atom is held most loosely.", "At 300 K its phonons are strongly damped. Heat then also shifts their frequencies, which is left out, and can change the value by a third or more.", "A separate calculation of its harmonic spectrum, by frozen waves, found no imaginary mode at its own wavevectors."]}, "run_times": {"this_property": ["Drawing of randomly displaced supercells: 1 s on 4 vCPUs (AMD EPYC).", "r²SCAN single point, 118 runs: from 7 s (33 atoms, 2×2×2 k-mesh) to 31 s (55 atoms, 2×2×2 k-mesh) on 4 vCPUs, summing to 31 min.", "r²SCAN single point, 14 runs (55 atoms): from 5 s to 14 s (both of those: 12 k-points) on 16 vCPUs, summing to 2.2 min.", "r²SCAN DFPT permittivity and Born charges with their ground state (11 atoms, 90 k-points, further k-points of its own for the field's response): 10 s on 16 vCPUs (Intel Xeon).", "phono3py and FourPhonon, phonon Boltzmann transport with three-phonon scattering and randomly sampled four-phonon processes, after a fit of force constants to given forces (11 atoms, 770 three-phonon q-points): 5.1 min on 16 vCPUs (Intel Xeon).", "Together these used 4.1 vCPU-hours."]}}